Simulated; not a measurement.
{"series": "Crystals of Ti with 1 ligand bound by 1 N, 3 ligands bound by 2 N", "what_changes": "the ligands, or the crystal's form", "about": "These values are gathered from the members' own records, and the series may have further members that aren't given here. A pair of members is compared in the methods that have both. The methods disagree on it if two put it in opposite orders, each by more than any stated margin, and it's otherwise too close to tell if one is within that margin. Signs are counted likewise. A percentage is null where the mean size is within the margin. Agreement between methods doesn't show that they're right.", "quantities": [{"quantity": "the static energy of sublimation, in kJ/mol", "methods_and_checks": ["Plane-wave PAW DFT in VASP 6.6.1, at 520 eV, without spin–orbit coupling. rev-vdW-DF2 relaxed the crystal, with its cell and in its starting symmetry unless a mode at Γ proved clearly unstable, and the free molecule. r²SCAN-D4, r²SCAN+rVV10 and, in all but the dearest crystals, PBE0-D4 are single points on those structures. The compound is taken to stay this crystal and to evaporate whole: melting, other crystal forms, the loss of a ligand and decomposition weren't calculated, so a value doesn't show that it can be sublimed. In a check against measurements, rev-vdW-DF2 met our marks for enthalpies and temperatures, but missed our mark for changes between like compounds. They're mostly halides, carbonyls, cyclopentadienyls and β-diketonates, with no amide or alkoxide. Some vibrations, single points and gases' shapes were redone after its first scores. On 69 measured crystals the enthalpy's mean error was 13% in rev-vdW-DF2, 13% in r²SCAN-D4, 19% in r²SCAN+rVV10 and 11% in PBE0-D4, with biases of +8%, +3%, +17% and +3%. Part of that is the measurements', as two of one compound differ by 13% on average, in the 39 that have several. In rev-vdW-DF2 the change between 92 like pairs was off by 14 kJ/mol (81% of its mean size), with the right sign in 40 of the 53 changes of 10 kJ/mol or more. On 29, the kelvins at which a measured pressure is reached were off by 8%, 12%, 8% and 12%, in that order of methods, and the pressures by a mean 1.0, 1.6, 1.0 and 1.7 powers of ten. For the 16 metal-organics, hypothetical packings included, log10 of the calculated pressure over the measured one averaged +1.2, +1.9, +0.1 and +2.4, and 9 M(acac)3's entropies of sublimation were 12 to 20% too high, which r²SCAN+rVV10's high enthalpies offset. Hypothetical packings were off by 24% in 25 enthalpies and 15% in 6 temperatures, in rev-vdW-DF2. The worst temperature, ZrBr4's, was off by -44%."], "members": [{"member": "Ti(C11H19N2)3(C2H2N3) (C11H19N2 is CC(C)(C)c1cc(C(C)(C)C)[n-]n1; C2H2N3 is c1nc[n-]n1) in P2_1/c, COD 4320679", "rev-vdW-DF2": 181.9, "r²SCAN-D4": 158.0, "r²SCAN+rVV10": 186.3, "PBE0-D4": 152.6}, {"member": "Ti(C11H19N2)3(C4H6N3) (C11H19N2 is CC(C)(C)c1cc(C(C)(C)C)[n-]n1; C4H6N3 is Cc1n[n-]c(C)n1) in P2_1/c, COD 4320678", "rev-vdW-DF2": 188.1, "r²SCAN-D4": 162.3, "r²SCAN+rVV10": 194.7}], "agreement": {"margin": 2.0, "all methods": {"on_each_member's_sign": {"agree": 2, "disagree": 0}, "on_each_pair's_order": {"agree": 1, "disagree": 0}}, "r²SCAN-D4 against rev-vdW-DF2": {"on_each_member's_sign": {"agree": 2, "disagree": 0}, "on_each_pair's_order": {"agree": 1, "disagree": 0}, "mean_difference": -24.8, "mean_absolute_difference_as_percent_of_the_mean_size": 13.4, "mean_absolute_difference_in_changes_between_members_as_percent_of_their_mean_size": 30.6}, "r²SCAN+rVV10 against rev-vdW-DF2": {"on_each_member's_sign": {"agree": 2, "disagree": 0}, "on_each_pair's_order": {"agree": 1, "disagree": 0}, "mean_difference": 5.5, "mean_absolute_difference_as_percent_of_the_mean_size": 3.0, "mean_absolute_difference_in_changes_between_members_as_percent_of_their_mean_size": 35.5}}}]}